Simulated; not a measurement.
{"formula": "CrO2F2", "space_group": "P2_1/c", "property": "spin–orbit splittings at the band edges", "method": {"name": "r²SCAN with spin–orbit coupling", "program": "dft", "known_error": "In our tests on 11 semiconductors with no atom heavier than tellurium, r²SCAN's split-off energies were typically 5% under the measured ones (in Carrier and Wei, arXiv:cond-mat/0403409), while its gaps are usually too narrow, and its spin splittings have had only one test against measurement (Sakano et al., arXiv:1205.3005)."}, "notes": ["The bands, and so the gap, were made self-consistent with spin–orbit coupling, with no atom moved.", "The crystal has an inversion, which with time reversal keeps every level twofold, so no band's spins are split.", "Coordinates of k are in the reciprocal axes of the conventional cell.", "The remaining notes are on the crystal's structure and ground state.", "In a chromate or an alkali metal's vanadate, the gap in r²SCAN+rVV10 can be too wide, as four were by 15 to 23% in our tests."], "caution": "The crystal's structure or ground state is in some doubt; see the notes after the results.", "values": {"r²SCAN_gap_without_the_coupling_eV": 2.87, "r²SCAN_gap_with_the_coupling_eV": 2.87, "valence_top_at": "near k = (0.5, 0.25, 0)", "conduction_bottom_at": "near k = (0.41, 0.19, 0.33)", "valence_spin_splitting_meV": 0, "valence_spin_splitting_coefficient_α_eV_Å": 0, "conduction_spin_splitting_meV": 0, "conduction_spin_splitting_coefficient_α_eV_Å": 0}, "structure": {"cell": {"a": 5.717, "b": 4.853, "c": 8.823, "beta": 93.06}, "sites": [["Cr", "4e", 0.1924, 0.0574, 0.3749], ["O", "4e", 0.3049, 0.1755, 0.9409], ["O", "4e", 0.3969, 0.6126, 0.8133], ["F", "4e", 0.0456, 0.1759, 0.2056], ["F", "4e", 0.1527, 0.6398, 0.0474]], "relaxed_in": "r²SCAN+rVV10", "starting_structure": "a measured one from the Crystallography Open Database"}, "ground_state": {"method": "r²SCAN+rVV10", "program": "dft", "energy_above_hull_meV_per_atom": 115, "magnetic_order": "none"}, "notes_on_the_results": {"notes": ["Without the coupling, neither edge is a threefold level that lies clear of the other bands, so no split-off energy is given.", "The remaining notes are on the crystal's structure and ground state.", "Started from a learned potential's guess instead, DFT relaxes the crystal into another form, with space group P2_1/c and 13.88 Å³ per atom, which is 10 meV per atom lower, and which the energy above the hull doesn't count."]}, "run_times": {"this_property": ["r²SCAN single point (20 atoms, 36 k-points): 7 s on 4 vCPUs (AMD EPYC).", "r²SCAN single point (20 atoms, 168 k-points): 15 s on 16 vCPUs (AMD EPYC).", "r²SCAN single point with band energies, 2 runs (20 atoms, 36 k-points): 6 s (bands at 45 k-points) and 16 s (bands at 104 k-points) on 16 vCPUs (AMD EPYC).", "r²SCAN single point with band energies (20 atoms, 36 k-points, bands at 30 k-points): 14 s on 4 vCPUs (AMD EPYC).", "r²SCAN+SOC single point with band energies (20 atoms, 36 k-points, with a search for the band edges): 11 min on 16 vCPUs (AMD EPYC).", "Together these used 3.0 vCPU-hours."]}}